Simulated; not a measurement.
{"formula": "C10H8CuN2O6PV", "space_group": "P-1", "property": "altermagnetism and spin splitting", "method": {"name": "r²SCAN+rVV10", "program": "dft", "known_error": "Its classing of a given order agreed with a second analysis for all 137 antiferromagnets in our tests, so it is as sure as the calculated order and structure."}, "notes": ["These values belong to the calculated collinear order, which may well not be the real one, and another order would have others.", "In the calculated order, spins are opposed in all of the Cu–Cu pairs at 5.13 Å and in none at 5.49 Å. The real crystal's pattern can be another.", "The remaining notes are on the crystal's structure and ground state.", "r²SCAN binds monovalent Cu in oxides too weakly against divalent Cu and the metal, by about 0.1 eV for each Cu atom in our test against measurement. So it makes Cu₂O unstable against CuO and Cu, though the real one is stable.", "Without a U, the gap in r²SCAN+rVV10 of a compound with moments on an open d shell can be several times too narrow.", "r²SCAN+rVV10 can choose the wrong magnetic order, or give one to a crystal that really has none."], "structure": {"cell": {"a": 5.485, "b": 10.099, "c": 11.574, "alpha": 73.31, "beta": 80.01, "gamma": 87.45}, "sites": [["N", "2i", 0.0774, 0.2638, 0.157], ["N", "2i", 0.4039, 0.188, 0.2991], ["H", "2i", 0.0837, 0.4931, 0.6975], ["H", "2i", 0.0803, 0.7759, 0.978], ["H", "2i", 0.1533, 0.4278, 0.4338], ["H", "2i", 0.2565, 0.8575, 0.4783], ["H", "2i", 0.3094, 0.9439, 0.6563], ["H", "2i", 0.3828, 0.4376, 0.842], ["H", "2i", 0.386, 0.5869, 0.9848], ["H", "2i", 0.468, 0.3309, 0.5662], ["Cu", "2i", 0.3315, 0.1187, 0.1656], ["V", "2i", 0.1357, 0.8001, 0.247], ["C", "2i", 0.076, 0.3379, 0.2374], ["C", "2i", 0.0868, 0.7095, 0.9192], ["C", "2i", 0.0883, 0.5534, 0.7609], ["C", "2i", 0.2556, 0.523, 0.8422], ["C", "2i", 0.2567, 0.6035, 0.9212], ["C", "2i", 0.2551, 0.2913, 0.3211], ["C", "2i", 0.2733, 0.3452, 0.417], ["C", "2i", 0.3962, 0.8137, 0.534], ["C", "2i", 0.4249, 0.863, 0.6314], ["C", "2i", 0.4492, 0.2909, 0.4907], ["P", "2i", 0.3273, 0.109, 0.8907], ["O", "2i", 0.1263, 0.2069, 0.8299], ["O", "2i", 0.1225, 0.9361, 0.2967], ["O", "2i", 0.1222, 0.6635, 0.3623], ["O", "2i", 0.2459, 0.0696, 0.0279], ["O", "2i", 0.3661, 0.9878, 0.8372], ["O", "2i", 0.4355, 0.7962, 0.1466]], "relaxed_in": "r²SCAN+rVV10", "starting_structure": "a measured one from the Crystallography Open Database"}, "values": {"is_altermagnet": false, "largest_spin_moment_within_a_sphere_μB": 0.68}, "ground_state": {"method": "r²SCAN+rVV10", "program": "dft", "energy_above_hull_meV_per_atom": 204, "magnetic_order": "antiferromagnetic"}, "notes_on_the_results": {"notes": ["It isn't an altermagnet, since an inversion takes one spin's atoms to the other's, which makes the two spins' bands the same at every k-point. None of the orders that were searched is one."]}}